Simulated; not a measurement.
{"film": "amorphous GeS₂", "guest": "Sc", "method": "Plane-wave PAW DFT in our DFT code, at Γ, in fixed periodic cells with one added atom of the guest. Many starts were proposed by a learned potential, and r²SCAN found every structure here, with a cutoff of 330 eV, coarse grids and a held total spin. Energies are single points at those structures, with a free spin and the program's search for lower electronic states, in r²SCAN, r²SCAN+rVV10 and PBEsol at 570 eV, and in HSE06 and DD-PBE0 at 510 eV. (The cutoffs are smooth, and the program's warnings quote their upper ends, 10% higher.) Another method may prefer another site, spin or path than r²SCAN's. DD-PBE0 is PBE0 with 1/ε∞ of exact exchange, here 0.23. A full shell with a wide gap was tested for a magnetic state only in r²SCAN. There is no spin–orbit coupling, and no thermal or zero-point term. A cell's highest filled and lowest empty Kohn–Sham levels are given where they lie at the guest, shifted for its images, which can put them outside the gap.", "cells": "The film is modelled by 6 periodic cells, with no surface, which were chosen from 10 for a low energy and a wide gap. First a learned NEP potential quenched them from the melt at a median rate of about 0.5 K/ps under 0.3 GPa, and the learned PET-MAD-S 1.6 annealed those. r²SCAN, in an earlier build of our DFT code, then aged each by keeping whichever of over 100 local disturbances lowered it, and r²SCAN+rVV10 relaxed it to zero stress. This record uses 2 of them. ", "check_against_measurements": "We found no measured energy of solution or charge level to check these against. In As₂Se₃, cells with Cu, Ag or Au are stablest at −1 at mid-gap, while tracers of all three drift as about +1 in the real glass. In HSE06, +1 lies under 0.1 eV higher (4% of the gap or less). The guest's Bader charge is nearly the same at both, so the glass holds the two further electrons. Ten ions' bonds in silica, two silicate glasses and As₂Se₃ were a mean of 3.7% from those in X-ray absorption, and mostly too long, which missed our mark of 3%. The measured ions have compensating charges nearby, which these lack, and six are in a glass of another composition.", "known_errors": "Cells scatter by a median 0.14 eV, and in 10 trials another seed's first search moved the stablest energy by a mean of 0.15 eV (each about 6% of a typical one), and at worst by 0.65 eV. In cells four times as large, 9 energies at charge +1 moved by a mean of 0.02 eV (about 1%), 16 at +2 by 0.10 eV (2%), and 10 at higher charges by 0.25 eV (5%), and at worst by 0.53 eV. About a tenth of charged sites have a potential that is centred away from the guest, and can be further off. VASP's r²SCAN, at the same structures, differed from 21 energies of solution by a mean of 0.04 eV (1.5%). A search twice as hard found a site over 0.1 eV lower for 16 of 81 charges, and ended that much higher for 3. Real films have rarer and deeper sites, and other defects, than a few small cells do, and their density may differ.", "film_alone": {"atoms_in_a_cell": {"Ge": 34, "S": 68}, "density_g_per_cm3": 2.77, "r²SCAN_permittivity_at_Γ_as_a_median_of_three_cells": {"static": 6.29, "optical": 4.33}, "flaws_summed_over_these_cells": {"Ge with 2 bonds": 3, "Ge with 3 bonds": 2}}, "definitions": "An energy of solution is that of moving one atom from its own crystal (hcp Sc, relaxed in each semilocal method on a dense mesh), or from the vacuum, to the lowest site found in a cell. Any electrons go to or from the middle of that method's gap. A real contact sets another Fermi level, and each eV higher adds the charge × 1 eV, so a negative energy needn't mean that the metal dissolves. A charge is the whole cell's, and needn't be the guest's oxidation state. Its images are corrected by Kumagai and Oba's scheme. Charges from 0 to +3 were tried. A learned potential relaxed over 100 starts in a cell, in its voids and its bonds, and at each charge r²SCAN relaxed the lowest few and some others. The guest replaces no atom, so a slow reaction with the film could end lower. A charge has values only if r²SCAN leaves no loose electron, hole or spin in the film in at least half of the cells, though the film's own bonds may take up or give a pair of electrons. A level under 0 or over the gap lies in a band. Two of the film's atoms count as bonded up to 0.33 Å over their covalent radii's sum, unless both are Si, Ge, B or P and they share two or more N, O or C neighbours. A bond is listed as broken or made only if their distance also changes by over 0.5 Å, and a metal's contacts with metals, Si or Ge aren't listed.", "stablest_charge_at_mid-gap": {"r²SCAN": "0", "r²SCAN+rVV10": "0", "PBEsol": "+1", "HSE06": "0", "DD-PBE0": "0"}, "its_mean_energy_of_solution_eV": {"from_its_crystal": {"r²SCAN": -3.9, "r²SCAN+rVV10": -4.01, "PBEsol": -3.68}, "from_the_free_atom": {"r²SCAN": -7.91, "r²SCAN+rVV10": -8.2, "PBEsol": -8.21, "HSE06": -7.28, "DD-PBE0": -7.3}}, "references'_moments_μB": {"the_free_atom": 1.0, "an_atom_of_its_crystal": {"r²SCAN": 0.7, "r²SCAN+rVV10": 0.7, "PBEsol": 0.0}}, "methods_agree_on": {"the_stablest_charge": false, "the_sign_from_its_crystal": true, "the_sign_from_the_free_atom": true}, "by_charge": {"0": {"mean_from_its_crystal_eV": {"r²SCAN": -3.9, "r²SCAN+rVV10": -4.01, "PBEsol": -3.62}, "mean_from_the_free_atom_eV": {"r²SCAN": -7.91, "r²SCAN+rVV10": -8.2, "PBEsol": -8.15, "HSE06": -7.28, "DD-PBE0": -7.3}, "r²SCAN_lowest_sites": {"cell 1": {"from_its_crystal_eV": -3.53, "film's_bonds_changed": {"broken": {"Ge–S": 1}}, "neighbours_Å": "S 2.43, S 2.47, S 2.58, S 2.60, S 2.68", "guest's_Bader_charge_e": 1.82, "cell's_moment_μB": 1.0, "guest's_Hirshfeld_moment_μB": 0.03, "highest_filled_level": {"share_on_the_guest": 0.03}, "lowest_empty_level": {"share_on_the_guest": 0.06}, "atoms_within_3.6_Å_of_the_guest_xyz": "S 0.84 -2.00 1.09; S -2.05 -1.21 -0.66; S 1.56 -0.47 -2.01; S -1.78 1.07 1.57; S 1.43 2.25 0.30; Ge -0.98 -3.19 -0.09; Ge -2.49 -1.10 1.96; Ge 2.49 -2.22 -0.58"}, "cell 2": {"from_its_crystal_eV": -4.28, "film's_bonds_changed": {"broken": {"S–S": 1}}, "neighbours_Å": "S 2.44, S 2.50, S 2.55, S 2.69, Ge 2.94, S 3.12", "guest's_Bader_charge_e": 1.84, "cell's_moment_μB": 1.0, "atoms_within_3.6_Å_of_the_guest_xyz": "S 1.93 1.48 -0.19; S -0.89 0.50 -2.28; S -0.09 -0.71 2.45; S -0.68 -2.50 -0.72; Ge 2.02 -1.71 1.29; S -2.08 2.13 0.93"}}}, "+1": {"mean_from_its_crystal_eV": {"r²SCAN": -3.76, "r²SCAN+rVV10": -3.86, "PBEsol": -3.68}, "mean_from_the_free_atom_eV": {"r²SCAN": -7.77, "r²SCAN+rVV10": -8.06, "PBEsol": -8.21, "HSE06": -7.25, "DD-PBE0": -7.26}, "r²SCAN_lowest_sites": {"cell 1": {"from_its_crystal_eV": -3.59, "charge_correction_in_that_eV": 0.25, "film's_bonds_changed": {"broken": {"Ge–S": 1}}, "neighbours_Å": "S 2.43, S 2.55, S 2.60, S 2.62, S 2.68", "guest's_Bader_charge_e": 1.84, "cell's_moment_μB": 0, "lowest_empty_level": {"share_on_the_guest": 0.39}, "atoms_within_3.6_Å_of_the_guest_xyz": "S 0.94 -1.98 1.05; S 1.35 -0.50 -2.10; S -2.14 -1.43 -0.40; S 1.32 2.26 0.12; S -1.92 1.31 1.34; Ge -2.80 -0.74 1.64; Ge 2.48 -2.19 -0.72; Ge -0.82 -3.35 0.11"}, "cell 2": {"from_its_crystal_eV": -3.94, "charge_correction_in_that_eV": 0.25, "film's_bonds_changed": {"broken": {"S–S": 1}, "made": {"Ge–S": 1}}, "neighbours_Å": "S 2.43, S 2.58, S 2.62, S 2.68, S 2.81, S 2.83", "guest's_Bader_charge_e": 1.87, "cell's_moment_μB": 0, "lowest_empty_level": {"share_on_the_guest": 0.36}, "atoms_within_3.6_Å_of_the_guest_xyz": "S 0.04 0.75 -2.31; S 2.57 0.16 0.14; S -0.06 -2.48 -0.86; S 0.88 -0.56 2.46; S -1.26 2.43 0.64; S -2.27 -0.88 1.45; Ge -2.55 1.26 2.08"}}}, "+3": {"mean_from_its_crystal_eV": {"r²SCAN": -1.57, "r²SCAN+rVV10": -1.67, "PBEsol": -1.64}, "mean_from_the_free_atom_eV": {"r²SCAN": -5.58, "r²SCAN+rVV10": -5.86, "PBEsol": -6.17, "HSE06": -5.13, "DD-PBE0": -5.13}, "r²SCAN_lowest_sites": {"cell 1": {"from_its_crystal_eV": -1.2, "charge_correction_in_that_eV": 1.44, "film's_bonds_changed": {"broken": {"Ge–S": 1, "S–S": 1}, "made": {"Ge–S": 1}}, "neighbours_Å": "S 2.45, S 2.56, S 2.65, S 2.74, S 2.77, S 2.79, S 2.94", "guest's_Bader_charge_e": 1.85, "cell's_moment_μB": 0, "highest_filled_level": {"share_on_the_guest": 0.04}, "atoms_within_3.6_Å_of_the_guest_xyz": "S -1.20 -2.06 0.56; S 1.36 0.60 -2.09; S -0.34 -2.30 -1.28; S 2.35 -0.74 1.20; S 0.41 2.66 0.67; S -2.01 1.42 -1.32; S -0.68 -0.25 2.85; Ge -0.48 1.16 -3.04; Ge 1.09 -1.65 2.83"}, "cell 2": {"from_its_crystal_eV": -1.94, "charge_correction_in_that_eV": 1.41, "film's_bonds_changed": {"broken": {"S–S": 1}, "made": {"Ge–S": 2}}, "neighbours_Å": "S 2.40, S 2.40, S 2.72, S 2.73, S 2.75", "guest's_Bader_charge_e": 1.86, "cell's_moment_μB": 0, "atoms_within_3.6_Å_of_the_guest_xyz": "S 1.80 -0.86 1.33; S -0.93 -1.94 -1.07; S 0.82 0.90 -2.44; S -1.55 0.00 2.24; S -1.31 2.41 -0.20; Ge -1.13 2.06 -2.43"}}}}, "charges_with_no_value": {"+2": "In r²SCAN a hole lies in the film, or in a new bond between its anions, in most or all of the cells."}, "doubts": ["Some of these results are doubtful; see the notes after them."], "notes_on_the_results": {"doubts": ["No lower charge than the stablest was tried.", "At charge 0 in cell 1, the guest binds to or undoes a flaw of the cell's own (Ge with 2 bonds), which may hold some of the charge, and may be rarer in a real film.", "At charge 0 in cell 2, in r²SCAN, r²SCAN+rVV10 and PBEsol, a hole lies in the film, or in a new bond between its anions.", "At charge 0 in cell 2, in HSE06 and DD-PBE0, much of the spin lies in the film, away from the guest.", "At charge 0 in cell 2, the guest binds to or undoes a flaw of the cell's own (Ge with 3 bonds), which may hold some of the charge, and may be rarer in a real film.", "At charge +1 in cell 1, the guest binds to or undoes a flaw of the cell's own (Ge with 2 bonds), which may hold some of the charge, and may be rarer in a real film.", "At charge +1 in cell 2, the guest binds to or undoes a flaw of the cell's own (Ge with 3 bonds), which may hold some of the charge, and may be rarer in a real film.", "At charge +3 in cell 1, the guest binds to or undoes a flaw of the cell's own (Ge with 2 bonds), which may hold some of the charge, and may be rarer in a real film.", "At charge +3 in cell 2, the guest binds to or undoes a flaw of the cell's own (Ge with 3 bonds), which may hold some of the charge, and may be rarer in a real film."]}, "run_times": ["the guest's starting places, by geometry alone, 2 runs: 8 to 10 s each on 4 vCPUs (AMD EPYC 9755).", "relaxations with a learned potential, and not DFT, 16 runs (103 atoms): 3 to 14 s each on one shared H100.", "relaxations at each charge, in r²SCAN at the searches' cutoff, in our DFT code, 2 runs (103 atoms): 104 to 118 s each on one H100.", "single points in r²SCAN, then r²SCAN+rVV10, then PBEsol, with the search for lower states, in our DFT code, 8 runs (102 to 103 atoms): 80 to 958 s each on 8 vCPUs (AMD EPYC, AMD EPYC 9755).", "single points in HSE06, then DD-PBE0, with the search for lower states, in our DFT code, 2 runs (102 atoms): 15 to 22 s each on one H200.", "single points in HSE06, then DD-PBE0, with the search for lower states, in our DFT code, 6 runs (103 atoms): 17 to 56 s each on one H100.", "relaxations of the film with the guest taken out, in r²SCAN at the searches' cutoff, in our DFT code, 2 runs (102 atoms): 651 to 822 s each on 4 vCPUs (AMD EPYC 9755).", "single points in r²SCAN, with the search for lower states, in our DFT code, 2 runs (102 atoms): 281 to 382 s each on 8 vCPUs (AMD EPYC 9755).", "relaxations at each charge, in r²SCAN at the searches' cutoff, in our DFT code (103 atoms): 1,949 s on 4 vCPUs (AMD EPYC 9755).", "the free atom in r²SCAN, in our DFT code (1 atoms): 70 s on 8 vCPUs (AMD EPYC).", "the free atom in r²SCAN+rVV10, in our DFT code (1 atoms): 98 s on 8 vCPUs (AMD EPYC).", "the free atom in PBEsol, in our DFT code (1 atoms): 54 s on 8 vCPUs (AMD EPYC).", "the free atom in HSE06, in our DFT code (1 atoms): 101 s on 8 vCPUs (AMD EPYC).", "the free atom in DD-PBE0, in our DFT code (1 atoms): 98 s on 8 vCPUs (AMD EPYC 9755).", "the guest's own crystal, relaxed in r²SCAN, in our DFT code (2 atoms): 36 s on 8 vCPUs (AMD EPYC).", "the guest's own crystal, relaxed in r²SCAN+rVV10, in our DFT code (2 atoms): 35 s on 8 vCPUs (AMD EPYC).", "the guest's own crystal, relaxed in PBEsol, in our DFT code (2 atoms): 18 s on 8 vCPUs (AMD EPYC)."]}